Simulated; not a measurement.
{"formula": "Cu2CdSnS4", "space_group": "Pmn2_1", "property": "point defect", "of": {"defect": "Cu on Sn's site"}, "method": {"name": "HSE06 supercell at one k-point, with the atoms held where r²SCAN left them after a search in PBEsol, and corrected for its size", "program": "VASP 6.6.1, with our DFT code for the band gap and the permittivities, our DFT code for the step to the valence-band top, and pydefect 0.10.1 for the correction", "known_error": "This sort of defect wasn't checked systematically, but donors' levels deeper than 0.1 eV were 0.3 eV from measured ones on average, and anion vacancies' 0.5 eV. Any check of this hybrid's levels against measurement, here or in the notes, used r²SCAN's step from the supercell's highest filled level to the valence-band top. None was repeated with the hybrid's own step, which is used here. That step is calculated in our DFT code, and is taken to be the same in VASP."}, "notes": ["Charges from +1 to −3 were calculated, in a supercell of 64 atoms whose images lie 12.2 Å apart. There, at one mean-value k-point, away from Γ, VASP relaxed 15 defect structures with PBEsol, and then, with r²SCAN, the best at each charge that the defect held. A relaxation stops, often at its first step in the second functional, once it is predicted to gain under 4 meV more in the first or 8 meV in the second, and that gain is counted. One that runs out of steps may have up to 50 meV left. The size correction (after Kumagai and Oba) uses a static permittivity of 10.8 to 11.8 by axis, from our DFT code's perturbation theory with r²SCAN. That functional gives this crystal a direct gap of only 0.33 eV, so the permittivity is a rough one, from a coarse k-mesh that avoids the points of high symmetry.", "Each charge's spin was chosen at a k-point that splits degenerate levels, and in PBEsol unless another came close there, so a higher one may be the true one. Only the nearest neighbours are listed, so longer bonds may be left out.", "The remaining notes are on the crystal's structure and ground state.", "r²SCAN puts Cu's and Ag's filled d levels too high, so such a compound's gap is typically 0.6 to 1.1 eV too narrow, and can close."], "caution": "Some of these results are doubtful; see the notes after them.", "structure": {"cell": {"a": 7.853, "b": 6.719, "c": 6.43}, "sites": [["Cu", "4b", 0.2504, 0.1677, 0], ["Cd", "2a", 0, 0.3335, 0.5015], ["Sn", "2a", 0, 0.6737, 0.9994], ["S", "2a", 0, 0.3235, 0.8981], ["S", "2a", 0, 0.6951, 0.3787], ["S", "4b", 0.257, 0.1477, 0.3573]], "relaxed_in": "r²SCAN", "starting_structure": "a guess, made by putting other elements into a known structure and scaling its cell"}, "values": {"host_band_gap_eV": 1.13, "stable_charges": [0, -1, -2], "transition_levels": [{"charges": "0/-1", "above_valence_band_eV": null, "below_conduction_band_eV": null}, {"charges": "-1/-2", "above_valence_band_eV": 0.84, "below_conduction_band_eV": 0.29}]}, "ground_state": {"method": "r²SCAN", "program": "our DFT code", "energy_above_hull_meV_per_atom": 9, "magnetic_order": "none"}, "notes_on_the_results": {"notes": ["VASP then ran HSE06 on three of the defect's structures and on the perfect cell, with the atoms held. Those are the states that were stable in r²SCAN or might become so, with any other spin that lay lowest in PBEsol but that neither of the two could hold, and the hybrid hasn't tested any other charge. The valence-band top is the perfect cell's highest level, moved by HSE06's own step from its k-point to the true top, and the gap of 1.1 eV is HSE06's by our DFT code. These values leave out spin–orbit coupling, which narrows the ground state's gap by 0.02 eV. The step from the perfect cell's highest filled level to the valence-band top is 0.16 eV, by two HSE06 runs in our DFT code on r²SCAN's structures: the perfect supercell at its one k-point, and the crystal's own cell on a k-mesh. Having only one k-point shifts that level, usually downwards through the exact exchange, and counting the step from it cancels that error.", "A carrier is widely spread in the hybrid. In so small a cell its exchange with itself and the size correction then make its level too deep, so that isn't settled. In our tests such acceptors came out 0.15 to 0.35 eV deeper than measured.", "As the Fermi level rises through the gap, the defect's charge goes from 0 to −1, then −2. (0/−1) isn't settled, and came out 0.15 eV above the valence-band top and 0.98 eV below the conduction-band bottom. (−1/−2) lies 0.84 eV above the valence-band top and 0.29 eV below the conduction-band bottom. No positive state was found to be stable in the gap.", "Counting from the valence-band top, the study from r²SCAN's energies, in the same gap, has (0/−1) at 0.02 eV.", "At a charge of −2, with one unpaired electron and 45% of the atoms' spin on one Cu, it has 4 S at 2.30 Å, where Sn had 4 S at 2.44 Å. At a charge of −1, with two unpaired electrons, it has 4 S at 2.29 Å, where Sn had 4 S at 2.44 Å. At a charge of 0, with three unpaired electrons and 47% of the atoms' spin on three Cu and three S, it has 4 S at 2.29 Å, where Sn had 4 S at 2.44 Å.", "At a charge of 0 a carrier has a wide orbital, which in so small a cell gains up to 0.10 eV too much by exchange with itself, so it may be bound that much less.", "Where Cu has a partly filled d or f shell, its levels are less sure, since its structures and spins come from semilocal functionals, and a hybrid too can misplace such a shell. That near the conduction-band bottom, and at so high a charge, (−1/−2) may not lie in the gap at all, given the error of the correction for the cell's size.", "Another form of this crystal is 3 meV per atom lower, so this one may be unstable to a distortion that this supercell can't hold."]}, "run_times": {"this_property": ["Our DFT code, r²SCAN single point (16 atoms, 36 k-points): 21 s on 4 vCPUs (Intel Xeon).", "Our DFT code, HSE06 single point with band energies (16 atoms, 54 k-points, bands at 1 k-point): 5.2 min on 16 vCPUs (Intel Xeon).", "Our DFT code, r²SCAN single point with band energies (16 atoms, 64 k-points, bands at 4 k-points): 25 s on 4 vCPUs (Intel Xeon).", "Our DFT code, r²SCAN DFPT permittivity and Born charges with their ground state (16 atoms, 36 k-points): 6.5 min on 16 vCPUs (Intel Xeon).", "Our DFT code, r²SCAN DFPT Γ-point phonons with their ground state (16 atoms, 36 k-points): 57 min on 16 vCPUs (Intel Xeon).", "pydefect, finite-size charge corrections, 18 runs: 2 to 3 s each on 4 vCPUs, summing to 37 s.", "Our DFT code, HSE06 single point of the perfect supercell for the step to the valence-band top (64 atoms, 1 k-point): 69 s on 16 vCPUs (Intel Xeon).", "Our DFT code, HSE06 single point with band edges for the step to the valence-band top (16 atoms, 64 k-points): 74 s on 16 vCPUs (Intel Xeon).", "Its runs, timed or not, include those on the perfect crystal, and the semilocal search for the defect's structures."]}}